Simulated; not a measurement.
{"formula": "C8H6BrIN2O3", "space_group": "P-1", "property": "relaxed structure and formation energy", "method": {"name": "r²SCAN+rVV10", "program": "dft", "known_error": "On molecular and organic crystals with hydrogen in our tests, none with a Hubbard U, it put 14 formation energies 0.1 eV per atom below their measured enthalpies, and made volumes 5% too small, on average. Its competing phases and elements may have used any of our builds. Put on one zero, their energies agreed within 0.13 meV per atom in nine of ten, but about one magnetic run in fifty ended in another state."}, "notes": ["The values with spin–orbit coupling rest on a further run, with no atom moved. All the others leave it out.", "The hull is built from a list of measured and predicted phases of these elements, in the same method. Most of those were relaxed by a learned potential and then loosely by DFT, which in a few left the potential's cell as it was.", "The formation energy leaves out zero-point energy, which matters with so much hydrogen, and in our tests those of compounds rich in N–H bonds lay 0.06 to 0.19 eV per atom below their measured enthalpies.", "The cohesive energy is relative to free atoms, and not to free molecules.", "An organic compound can lie far above the hull and still keep, since its bonds change only over high barriers.", "The groups are judged by their atoms' distances, and leave out bonds to metals.", "A label such as C1 counts that element's sites, in the structure's order.", "Our list of phases has no other structure of this formula, so none was compared.", "In a crystal of molecules, the gap in r²SCAN+rVV10 was typically 35 to 45% narrower than by G₀W₀ in our tests."], "values": {"formation_energy_eV_per_atom": -0.121, "energy_above_hull_meV_per_atom": 420, "cohesive_energy_eV_per_atom": 4.73, "band_gap_eV": 2.03, "gap_is_direct": true, "least_direct_gap_eV": 2.03, "density_g_per_cm3": 2.49, "volume_Å3_per_atom": 12.24, "magnetic_order": "none", "formation_energy_with_spin_orbit_eV_per_atom": -0.12, "band_gap_with_spin_orbit_eV": 2.01, "least_direct_gap_with_spin_orbit_eV": 2.01, "covalent_groups_of_non_metals_per_formula_unit": {"C8H6BrIN2O3": 1}, "dimensions_of_bonding": 0, "is_polar": false, "nearest_neighbours_Å": {"H–N": 1.02, "C–H": 1.08, "O–N": 1.22, "C–O": 1.23, "C–C": 1.39, "C–Br": 1.88, "C–I": 2.09}, "neighbours": {"C1 and C2": "1 H at 1.08 Å and 2 C at 1.39 Å (C–C–C 121°)", "C3": "1 O at 1.23 Å, 1 N at 1.37 Å and 1 C at 1.50 Å", "C4": "2 C at 1.39 and 1.40 Å (118° apart) and 1 Br at 1.88 Å", "C5 and C6": "2 C at 1.39 to 1.40 Å and 1 N at 1.40 to 1.45 Å", "C7": "2 C at 1.39 and 1.40 Å (121° apart) and 1 I at 2.09 Å", "C8": "3 H at 1.09 Å and 1 C at 1.50 Å", "H1, H2, H3, H4 and H6": "1 C at 1.08 to 1.09 Å", "H5": "1 N at 1.02 Å, facing 1 O at 1.90 Å (N–H···O 157°)", "O1": "1 C at 1.23 Å", "O2 and O3": "1 N at 1.22 to 1.24 Å", "N1": "1 H at 1.02 Å and 2 C at 1.37 and 1.40 Å (C–N–C 124°)", "N2": "2 O at 1.22 and 1.24 Å (124° apart) and 1 C at 1.45 Å", "I": "1 C at 2.09 Å", "Br": "1 C at 1.88 Å"}, "lowest_mixture_of_other_formulas": [{"formula": "C", "share_of_atoms": 0.309}, {"formula": "NH4Br", "space_group": "P-43m", "share_of_atoms": 0.286, "formation_energy_eV_per_atom": -0.6, "structure_is_from": "the Materials Project"}, {"formula": "CO2", "space_group": "Pa-3", "share_of_atoms": 0.214, "formation_energy_eV_per_atom": -1.384, "structure_is_from": "the Materials Project"}, {"formula": "NH4I3", "space_group": "Pnma", "share_of_atoms": 0.095, "formation_energy_eV_per_atom": -0.387, "structure_is_from": "the Materials Project"}, {"formula": "NH4I", "space_group": "P4/nmm", "share_of_atoms": 0.071, "formation_energy_eV_per_atom": -0.499, "structure_is_from": "the Materials Project"}, {"formula": "N2", "space_group": "P4_2/mnm", "share_of_atoms": 0.024, "formation_energy_eV_per_atom": -0.047, "structure_is_from": "the Materials Project"}], "energy_above_that_mixture_meV_per_atom": 420}, "measured": ["Measured at an unlisted temperature: a = 4.797 Å, b = 7.673 Å, c = 15.654 Å, α = 96.98°, β = 97.03° and γ = 103.34° (Demartin et al., Acta Crystallographica B, 2004; COD 2102623). The relaxed volume is 6.5% smaller. In the measured cell, the relaxed fractional coordinates put every atom but H within 0.22 Å of its measured place, and every H within 0.82 Å. A measured place of H is often rough, above all where it was found with X-rays, which hardly see H and put it too near the atom that it is bonded to.", "Measured: volume 13.09 Å³/atom (293 K, diffraction)."], "structure": {"cell": {"a": 4.756, "b": 7.396, "c": 15.383, "alpha": 96.68, "beta": 94.94, "gamma": 105.41}, "sites": [["C", "2i", 0.0368, 0.1148, 0.2154], ["C", "2i", 0.0481, 0.6461, 0.643], ["C", "2i", 0.069, 0.7519, 0.9574], ["C", "2i", 0.1063, 0.2233, 0.373], ["C", "2i", 0.1144, 0.7536, 0.8006], ["C", "2i", 0.147, 0.1035, 0.3006], ["C", "2i", 0.155, 0.633, 0.7284], ["C", "2i", 0.2298, 0.7384, 0.0436], ["H", "2i", 0.0658, 0.0169, 0.1614], ["H", "2i", 0.0747, 0.5484, 0.5882], ["H", "2i", 0.0715, 0.6923, 0.0892], ["H", "2i", 0.3722, 0.879, 0.0715], ["H", "2i", 0.4264, 0.7235, 0.8976], ["H", "2i", 0.3702, 0.6441, 0.0361], ["O", "2i", 0.1808, 0.2293, 0.0486], ["O", "2i", 0.3132, 0.8944, 0.3777], ["O", "2i", 0.4058, 0.9073, 0.2427], ["N", "2i", 0.2223, 0.7427, 0.8867], ["N", "2i", 0.3009, 0.9597, 0.3087], ["I", "2i", 0.3532, 0.4169, 0.7458], ["Br", "2i", 0.2751, 0.2353, 0.4893]], "relaxed_in": "r²SCAN+rVV10", "before_relaxation": {"source": "a measured one from the Crystallography Open Database", "space_group": "P-1", "cell": {"a": 4.797, "b": 7.673, "c": 15.654, "alpha": 96.98, "beta": 97.03, "gamma": 103.34}, "sites": [["C", "2i", 0.0191, 0.1194, 0.217], ["C", "2i", 0.0401, 0.6399, 0.6447], ["C", "2i", 0.105, 0.7519, 0.9535], ["C", "2i", 0.1105, 0.2304, 0.3716], ["C", "2i", 0.1304, 0.7516, 0.7991], ["C", "2i", 0.1372, 0.111, 0.3013], ["C", "2i", 0.159, 0.6306, 0.7285], ["C", "2i", 0.2716, 0.7427, 0.0397], ["H", "2i", 0.0408, 0.0374, 0.171], ["H", "2i", 0.0615, 0.5581, 0.5985], ["H", "2i", 0.1724, 0.6398, 0.0629], ["H", "2i", 0.2867, 0.8514, 0.0793], ["H", "2i", 0.4253, 0.7347, 0.8941], ["H", "2i", 0.4623, 0.7311, 0.032], ["O", "2i", 0.1424, 0.2332, 0.0535], ["O", "2i", 0.2954, 0.9018, 0.377], ["O", "2i", 0.3902, 0.9129, 0.2474], ["N", "2i", 0.2494, 0.7444, 0.8848], ["N", "2i", 0.2909, 0.9676, 0.3097], ["I", "2i", 0.3606, 0.4206, 0.7461], ["Br", "2i", 0.2806, 0.2382, 0.4872]]}}, "notes_on_the_results": {"notes": ["DFT reaches this structure both by itself and after a learned potential has taken the relaxation's first steps. No distortion of lower symmetry was looked for, except any that an order of spins or orbitals brings, so the crystal may be unstable against one.", "Its volume ends 6% smaller than in the measured structure from which it began. The calculation leaves out thermal and zero-point expansion.", "The strongest bonds, judged by their lengths, form separate C₈H₆O₃N₂IBr groups, and the shortest contact between those is H–O at 1.90 Å. Between atoms other than H it is O–N at 2.87 Å.", "The formation energy is relative to graphite, H₂ molecules, O₂ molecules, N₂ molecules, solid I₂ and solid Br₂.", "No moments survive from a start with parallel spins.", "The band gap is direct, at the zone-boundary point k = (0.5, −0.5, 0). Here k is in the reciprocal axes of the conventional cell."]}, "run_times": {"relaxation_and_ground_state": ["The learned potential PET-MAD, first guess at the structure, which DFT may not use (42 atoms): 60 s on 4 vCPUs (AMD EPYC).", "r²SCAN+rVV10 single point, 3 runs (42 atoms): from 9 s (20 k-points, spin-polarised) to 9 s (16 k-points) on 16 vCPUs, summing to 27 s.", "r²SCAN+rVV10 relaxation, 5 runs (42 atoms): from 7 s (24 k-points, 2 steps) to 27 s (20 k-points, 16 steps) on 16 vCPUs (AMD EPYC), summing to 83 s.", "r²SCAN+rVV10 single point with band energies, 3 runs (42 atoms, 24 k-points): from 6 s (bands at 15 k-points) to 12 s (bands at 83 k-points) on 16 vCPUs (AMD EPYC), summing to 26 s.", "r²SCAN+rVV10+SOC single point with band energies (42 atoms, 16 k-points, bands at 12 k-points): 39 s on 16 vCPUs (Intel Xeon).", "Together these used 51 vCPU-minutes."]}}